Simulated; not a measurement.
{"material": "amorphous SiO₂/largely crystalline HfO₂ with an oxide layer of Tc, at 10.9×10¹⁴ cations/cm²", "family": "thinner and thicker dipole layers between amorphous silica and largely crystalline hafnia", "design": {"dopant": "Tc", "codopant": null, "share": 50, "cations": 12}, "added_cations_1e14_per_cm2": {"Tc": 10.88}, "method": "Learned potentials made this structure. NEP89 quenched the two films, and PET-MAD relaxed them, and then, with every mass set to 25 u, melted the middle of the stack at 5000 K, held it at 3200 K for 4.5 ps, cooled it to 1400 K in 9 ps and then to 100 K, and relaxed it. r²SCAN at 500 eV (PAW, Γ point, dipole correction) then relaxed it for up to 12 steps, towards 0.12 eV/Å. Atoms tagged 0 stayed where the potentials put them, and those tagged 2 moved as one body. The undoped stacks' and crystalline oxides' values were calculated beforehand in the DFT code, with the same PAW files. A threshold shift is the vacuum step of a blank, which is the same stack with a layer of HfO₂, less this stack's. In trials with Tc alone, at eight cations a cell, no chain of bonds joined the silica to the hafnia in 8 of 11 cells. The shift of such a cell is that of two separate faces with the oxide between them, and not of a bonded gate stack. The blank's layer has as many cations as this one. What HSE06 adds to the blank is taken from a blank with eight. No cell was tested for whether bonds still join the silica to the hafnia.", "check_against_measurements": "At this dose the method failed its check. With La, Al and Y, mean shifts from the blank were 0.37 V off, where predicting no shift gives 0.29, though the three came out in the measured order. From the stack with no layer, which wasn't the check's zero, they were 0.20 V off. The measured values were interpolated or scaled from other doses, and the other elements and quantities are unchecked at this one. No measured shift was compared for Tc.", "limits": "There is no silicon channel, gate metal or fixed charge, and the layer was put at the interface by hand. The potentials have no explicit long-range electrostatics. PET-MAD's energies favour large dipoles more than r²SCAN's do, so it probably exaggerates differences between layers. The slab's free faces can set its gap. The melt's height is fixed by an assumed volume for each oxide, which the added thickness mostly repeats.", "note": "This is one small glass. Its step scatters from glass to glass by 0.6 to 1.2 V, depending on the layer, so only the mean of many is a prediction. A state's shares are as the DFT code divides it among the atoms, and another division would give other shares.", "zero_of_the_shifts": "The blank only adds HfO₂ to HfO₂, which should shift nothing, yet its vacuum step lies 0.41 ± 0.05 V from that of the stack with no layer, for an unknown cause. So the zero of these shifts is unsure by about that much, and those from the blank were mostly more negative than the measured ones.", "left_out_of_the_mean_because": "the gap was under 0.2 eV", "r2SCAN": {"vacuum_step_hafnia_less_silica_eV": -0.846, "slab_gap_eV": 0.145, "highest_filled_state_shares": {"Si": 0.0, "O": 0.36, "Hf": 0.0, "Tc": 0.64}, "lowest_empty_state_shares": {"Si": 0.0, "O": 0.44, "Hf": 0.04, "Tc": 0.52}, "threshold_shift_V": -0.768, "largest_force_left_eV_per_angstrom": 1.882, "dopants": {"Tc": {"effective_coordination_number": 3.88, "oxygen_bond_angstrom": 1.726, "share_of_its_oxygens_on_Si": 0.06, "share_of_its_oxygens_on_Hf": 0.44}}, "Si_O_Si_bridges": 45, "oxygens_on_one_Si": 6, "O_O_bonds": 1}, "structure_from_the_learned_potentials": {"cell_angstrom": [10.5, 10.5, 35.0], "elements": "Si O Si O O Si Si O Si O O O O Si O Si O O O O Si O Si O O Si Si Si O O O O Si O O Si O O O Si O O O Si O Si O O O O O O O Si Si O O O O O O O Si Si Si O Si O O Si O O Hf Hf Hf Hf Hf O O O Hf Hf O Hf Hf O O O O O O Hf O O O O O O Hf Hf O Hf O O O O O O Hf O O O Hf O Hf O Hf Hf O O O O O Hf O Hf O O O O O Hf Hf O Hf Hf O O O O O O O O O O O O O O O O O O O O O Tc O O O Tc Tc O Tc O O O Tc O O Tc Tc O O O O O O Tc O O O O O O Tc O O O O O Tc Tc O O Tc O", "tags": "111100101001000000000101111000010101001010100010101100110001111111110011222122222111221121121212111112121112121222121121221212121221122121112122111111111111111111111111111111111111111111111111111111", "positions_angstrom": [[7.406, 4.849, 8.99], [5.33, 2.289, 11.833], [1.441, 2.241, 10.672], [10.439, 2.009, 11.294], [0.617, 8.298, 5.627], [5.634, 7.336, 8.308], [6.675, 3.164, 11.609], [6.863, 6.361, 8.757], [10.069, 8.974, 11.554], [8.092, 10.269, 7.703], [0.619, 5.64, 5.763], [4.963, 8.026, 9.648], [3.835, 1.949, 5.137], [0.667, 4.243, 6.593], [4.625, 6.351, 7.482], [8.202, 0.136, 6.109], [4.425, 3.103, 7.378], [7.179, 9.641, 5.297], [0.771, 4.534, 8.191], [8.822, 2.155, 8.337], [4.677, 1.736, 8.217], [6.704, 3.847, 10.105], [8.435, 2.931, 6.971], [2.723, 9.411, 9.44], [0.83, 3.757, 13.843], [2.178, 7.777, 12.858], [4.144, 1.412, 11.143], [1.352, 7.004, 6.223], [7.817, 1.752, 5.986], [5.42, 7.312, 5.135], [9.778, 3.491, 6.271], [0.248, 9.571, 10.232], [3.579, 0.453, 5.78], [7.977, 2.267, 12.04], [2.006, 3.444, 6.16], [3.895, 8.957, 10.457], [9.753, 10.49, 5.628], [1.272, 7.04, 7.856], [3.261, 8.15, 11.729], [5.799, 8.831, 5.702], [4.534, 10.33, 11.091], [2.869, 7.014, 5.674], [2.626, 1.714, 11.697], [7.788, 0.97, 8.752], [6.238, 1.427, 8.541], [0.658, 9.84, 6.125], [6.737, 4.395, 12.688], [2.009, 0.063, 5.57], [8.813, 5.26, 9.707], [0.725, 9.852, 7.734], [8.214, 0.552, 10.223], [9.356, 10.261, 12.288], [3.978, 0.544, 7.358], [3.627, 3.347, 5.982], [9.477, 6.144, 10.895], [1.433, 1.269, 9.361], [5.976, 8.555, 7.295], [4.214, 4.76, 5.384], [7.401, 4.099, 7.494], [0.544, 6.067, 10.538], [9.096, 7.718, 11.125], [4.005, 1.97, 9.635], [8.029, 5.069, 13.379], [1.387, 5.167, 9.497], [9.046, 1.169, 11.484], [2.097, 6.094, 12.858], [1.313, 10.156, 9.183], [9.181, 5.394, 12.312], [4.566, 9.791, 5.219], [4.319, 6.324, 5.879], [1.793, 3.822, 10.356], [2.325, 6.359, 8.699], [6.926, 4.352, 28.333], [9.514, 2.599, 29.431], [4.263, 9.601, 29.424], [2.226, 2.478, 25.494], [9.516, 9.598, 29.429], [8.367, 0.852, 29.857], [5.517, 6.1, 27.848], [2.796, 6.101, 28.044], [1.68, 4.352, 28.335], [1.758, 6.065, 21.992], [1.866, 4.376, 26.095], [9.819, 7.782, 23.411], [9.513, 6.097, 29.431], [5.557, 4.354, 29.808], [3.212, 5.639, 23.272], [0.552, 9.318, 23.582], [0.307, 7.854, 29.797], [5.666, 9.479, 24.513], [3.019, 6.807, 17.279], [1.68, 7.852, 28.328], [7.937, 8.392, 23.264], [8.366, 4.352, 29.859], [9.362, 0.331, 25.349], [0.306, 4.347, 29.805], [6.07, 6.571, 23.806], [0.858, 6.472, 23.816], [1.197, 2.462, 22.298], [4.668, 10.126, 25.939], [8.734, 8.18, 19.32], [6.929, 7.847, 28.329], [0.921, 4.343, 21.927], [2.793, 2.604, 28.048], [9.455, 8.271, 25.33], [6.564, 0.74, 26.156], [1.963, 0.506, 21.99], [0.268, 2.594, 27.849], [4.444, 3.911, 23.052], [8.047, 6.098, 28.037], [4.024, 7.133, 25.663], [5.514, 2.61, 27.848], [6.93, 0.852, 28.33], [2.793, 9.602, 28.036], [0.595, 9.531, 25.623], [5.556, 0.853, 29.796], [1.688, 8.041, 16.22], [7.629, 9.365, 25.0], [8.367, 7.844, 29.857], [7.813, 0.549, 23.487], [8.042, 2.603, 28.043], [3.116, 7.855, 29.854], [2.972, 9.764, 24.517], [4.264, 2.603, 29.434], [1.573, 7.853, 26.158], [1.677, 0.851, 28.33], [6.851, 7.823, 26.196], [3.116, 0.85, 29.855], [9.654, 1.957, 22.334], [0.265, 9.603, 27.844], [5.557, 7.852, 29.8], [5.886, 2.713, 25.598], [5.713, 6.148, 25.779], [3.116, 4.355, 29.865], [4.265, 6.102, 29.433], [2.364, 6.167, 25.251], [5.516, 9.597, 27.841], [5.783, 2.632, 23.64], [0.265, 4.904, 19.291], [6.789, 4.42, 26.233], [0.272, 6.097, 27.851], [4.516, 4.366, 25.111], [0.307, 0.847, 29.803], [8.039, 9.599, 28.047], [5.986, 4.918, 21.829], [0.017, 9.101, 15.827], [3.507, 1.017, 19.46], [7.608, 6.43, 14.16], [3.745, 0.457, 14.294], [10.262, 3.197, 17.132], [3.521, 3.245, 21.206], [9.847, 0.551, 17.829], [4.431, 10.109, 22.239], [6.546, 7.472, 21.078], [0.824, 7.951, 18.326], [5.841, 7.26, 16.332], [8.615, 5.39, 16.973], [8.733, 3.845, 16.34], [8.66, 4.066, 14.521], [2.464, 8.133, 14.399], [9.135, 1.174, 15.257], [3.067, 0.718, 15.814], [10.468, 3.274, 19.016], [0.979, 6.048, 15.507], [2.893, 9.732, 22.739], [6.117, 8.935, 14.171], [3.201, 4.42, 14.95], [0.542, 2.097, 24.266], [6.059, 7.336, 14.665], [4.095, 1.71, 16.711], [7.86, 9.639, 16.579], [3.751, 2.682, 19.486], [9.082, 1.609, 24.002], [0.884, 2.27, 20.128], [1.561, 1.469, 15.626], [4.767, 6.576, 13.907], [0.71, 8.362, 12.526], [5.325, 3.018, 19.027], [0.118, 9.916, 20.177], [6.896, 6.366, 22.277], [1.6, 0.726, 26.25], [8.59, 6.001, 22.431], [4.095, 1.563, 25.718], [2.62, 3.5, 18.474], [2.609, 8.171, 22.063], [8.265, 2.911, 24.683], [9.344, 10.39, 16.348], [5.197, 5.883, 18.829], [2.762, 6.168, 20.158], [4.204, 8.376, 19.273], [0.149, 7.374, 21.268], [7.424, 2.971, 16.878], [10.346, 8.33, 19.736], [1.79, 5.039, 14.309], [8.875, 3.051, 19.469], [2.784, 9.642, 16.689], [3.806, 6.807, 18.868], [2.807, 2.765, 23.579]]}, "structure_after_r2SCAN": {"cell_angstrom": [10.5, 10.5, 35.0], "elements": "Si O Si O O Si Si O Si O O O O Si O Si O O O O Si O Si O O Si Si Si O O O O Si O O Si O O O Si O O O Si O Si O O O O O O O Si Si O O O O O O O Si Si Si O Si O O Si O O Hf Hf Hf Hf Hf O O O Hf Hf O Hf Hf O O O O O O Hf O O O O O O Hf Hf O Hf O O O O O O Hf O O O Hf O Hf O Hf Hf O O O O O Hf O Hf O O O O O Hf Hf O Hf Hf O O O O O O O O O O O O O O O O O O O O O Tc O O O Tc Tc O Tc O O O Tc O O Tc Tc O O O O O O Tc O O O O O O Tc O O O O O Tc Tc O O Tc O", "tags": "111100101001000000000101111000010101001010100010101100110001111111110011222122222111221121121212111112121112121222121121221212121221122121112122111111111111111111111111111111111111111111111111111111", "positions_angstrom": [[7.411, 4.85, 8.999], [5.328, 2.34, 11.83], [1.438, 2.249, 10.665], [10.442, 2.009, 11.288], [0.617, 8.298, 5.627], [5.634, 7.336, 8.308], [6.7, 3.196, 11.659], [6.863, 6.361, 8.757], [10.077, 8.971, 11.525], [8.092, 10.269, 7.703], [0.619, 5.64, 5.763], [4.992, 8.057, 9.628], [3.835, 1.949, 5.137], [0.667, 4.243, 6.593], [4.625, 6.351, 7.482], [8.202, 0.136, 6.109], [4.425, 3.103, 7.378], [7.179, 9.641, 5.297], [0.771, 4.534, 8.191], [8.822, 2.155, 8.337], [4.677, 1.736, 8.217], [6.721, 3.885, 10.146], [8.435, 2.931, 6.971], [2.775, 9.482, 9.33], [0.894, 3.888, 14.09], [2.188, 7.81, 12.738], [4.153, 1.44, 11.155], [1.352, 7.004, 6.223], [7.817, 1.752, 5.986], [5.42, 7.312, 5.135], [9.778, 3.491, 6.271], [0.319, 9.569, 10.241], [3.579, 0.453, 5.78], [7.972, 2.244, 12.022], [2.006, 3.444, 6.16], [3.904, 9.003, 10.378], [9.753, 10.49, 5.628], [1.272, 7.04, 7.856], [3.186, 8.12, 11.532], [5.799, 8.831, 5.702], [4.524, 10.352, 11.064], [2.869, 7.014, 5.674], [2.622, 1.721, 11.681], [7.788, 0.97, 8.752], [6.238, 1.427, 8.541], [0.658, 9.84, 6.125], [6.824, 4.373, 12.779], [2.009, 0.063, 5.57], [8.832, 5.266, 9.679], [0.725, 9.852, 7.734], [8.241, 0.542, 10.207], [9.36, 10.244, 12.259], [3.978, 0.544, 7.358], [3.627, 3.347, 5.982], [9.477, 6.144, 10.885], [1.424, 1.298, 9.336], [5.976, 8.555, 7.295], [4.214, 4.76, 5.384], [7.401, 4.099, 7.494], [0.545, 6.079, 10.519], [9.112, 7.726, 11.08], [4.013, 1.978, 9.635], [8.087, 5.154, 13.454], [1.383, 5.164, 9.497], [9.051, 1.163, 11.486], [2.047, 6.134, 12.85], [1.335, 10.185, 9.165], [9.195, 5.403, 12.297], [4.566, 9.791, 5.219], [4.319, 6.324, 5.879], [1.799, 3.83, 10.358], [2.337, 6.353, 8.698], [6.868, 4.588, 27.636], [9.455, 2.835, 28.734], [4.205, 9.837, 28.727], [2.129, 2.72, 24.83], [9.457, 9.834, 28.732], [8.308, 1.088, 29.16], [5.458, 6.336, 27.151], [2.737, 6.337, 27.347], [1.621, 4.588, 27.638], [1.647, 6.295, 21.202], [1.808, 4.625, 25.406], [9.743, 8.032, 22.78], [9.454, 6.334, 28.734], [5.499, 4.59, 29.111], [3.054, 5.833, 22.58], [0.447, 9.6, 22.923], [0.248, 8.09, 29.1], [5.563, 9.71, 23.853], [3.1, 7.085, 17.107], [1.621, 8.088, 27.631], [7.85, 8.618, 22.608], [8.307, 4.588, 29.162], [9.283, 0.612, 24.665], [0.248, 4.583, 29.108], [5.936, 6.88, 23.104], [0.776, 6.728, 23.074], [1.153, 2.727, 21.611], [4.572, 10.407, 25.262], [8.778, 8.203, 18.524], [6.87, 8.083, 27.632], [0.706, 4.6, 21.36], [2.734, 2.84, 27.351], [9.359, 8.54, 24.693], [6.495, 0.966, 25.458], [1.893, 0.744, 21.263], [0.21, 2.83, 27.152], [4.344, 4.162, 22.39], [7.989, 6.334, 27.34], [3.928, 7.317, 24.941], [5.455, 2.846, 27.151], [6.871, 1.088, 27.633], [2.734, 9.838, 27.339], [0.506, 9.781, 24.959], [5.497, 1.089, 29.099], [1.94, 8.414, 16.002], [7.518, 9.608, 24.334], [8.308, 8.081, 29.16], [7.717, 0.767, 22.773], [7.984, 2.839, 27.346], [3.058, 8.091, 29.158], [2.921, 10.028, 23.79], [4.205, 2.839, 28.737], [1.501, 8.107, 25.446], [1.619, 1.087, 27.633], [6.778, 8.046, 25.497], [3.058, 1.086, 29.158], [9.582, 2.206, 21.63], [0.207, 9.839, 27.147], [5.498, 8.088, 29.104], [5.85, 2.95, 24.875], [5.629, 6.375, 25.094], [3.057, 4.591, 29.168], [4.206, 6.338, 28.736], [2.25, 6.399, 24.514], [5.457, 9.833, 27.144], [5.666, 2.84, 22.926], [0.923, 5.92, 19.069], [6.741, 4.662, 25.535], [0.214, 6.333, 27.154], [4.498, 4.609, 24.405], [0.248, 1.083, 29.106], [7.981, 9.835, 27.35], [5.975, 5.136, 21.196], [0.28, 9.393, 15.41], [3.476, 1.354, 18.709], [7.569, 6.639, 13.962], [3.968, 0.674, 13.941], [10.505, 4.108, 16.928], [3.326, 3.451, 20.623], [9.383, 0.643, 17.143], [4.38, 10.306, 21.533], [6.596, 7.67, 20.414], [1.001, 8.673, 18.027], [5.496, 7.993, 15.509], [7.868, 5.849, 16.883], [8.567, 4.332, 16.622], [8.779, 4.448, 14.727], [2.7, 8.269, 14.193], [9.551, 1.396, 14.512], [3.557, 1.004, 15.548], [10.842, 4.3, 18.723], [1.04, 6.393, 15.474], [2.833, 9.983, 22.026], [6.137, 8.982, 13.008], [3.276, 4.748, 15.024], [0.445, 2.36, 23.594], [5.989, 7.599, 13.95], [4.832, 1.816, 16.294], [7.962, 9.751, 15.244], [3.844, 2.987, 18.928], [9.004, 1.807, 23.256], [0.785, 2.74, 19.468], [2.181, 1.967, 15.588], [4.867, 6.559, 13.223], [0.696, 8.368, 12.53], [5.489, 3.256, 18.801], [-0.524, 10.304, 19.717], [6.855, 6.584, 21.652], [1.566, 0.936, 25.555], [8.529, 6.204, 21.894], [4.03, 1.836, 25.025], [2.945, 3.998, 17.881], [2.507, 8.404, 21.423], [8.155, 3.098, 23.954], [9.406, 10.58, 15.533], [5.563, 6.252, 18.182], [3.376, 6.363, 19.908], [4.525, 8.697, 18.863], [0.022, 7.785, 20.71], [7.588, 3.018, 16.766], [10.207, 8.732, 19.188], [1.808, 5.234, 14.405], [9.038, 4.421, 18.637], [3.123, 9.952, 16.39], [4.169, 7.102, 18.514], [2.727, 3.012, 22.939]]}, "run_times": ["melt and quench of 2 cells with the learned potential PET-MAD, 64 runs (198 atoms): 2,517 to 8,341 s each on 4 vCPUs (AMD EPYC, Intel Xeon).", "r²SCAN relaxation, 91 runs (198 atoms): 390 to 1,770 s each on 16 vCPUs (AMD EPYC, Intel Xeon).", "HSE06 single point (198 atoms): 1,706 s on 16 vCPUs (AMD EPYC).", "r²SCAN relaxation, 2 runs (198 atoms): 1,779 to 1,845 s each on 16 vCPUs (AMD EPYC, Intel Xeon)."]}